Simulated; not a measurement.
{"material": "amorphous Zn₂₈Sn₂₇Ga₂₄In₂₁ oxide", "family": "amorphous oxide semiconductors", "design": {"base": "In", "second": "Ga", "second_percent": 24, "third": "Sn", "third_percent": 27, "fourth": "Zn", "fourth_percent": 28}, "nominal_atomic_percent": {"Ga": 9.62, "In": 8.42, "O": 59.92, "Sn": 10.82, "Zn": 11.22}, "method": "One cell of this glass, which learned potentials quenched from the melt and DFT then relaxed. One cell's values scatter about the glass's. Springs kept the hot anions from pairing. So fast a quench leaves more disorder than a real glass has, and the composition may really crystallise or unmix. VASP then calculated the cells in r²SCAN+rVV10 at one k-point, without spin. A cell counts as relaxed if no force is over 0.15 eV/Å. A learned potential proposes how the ions follow a strain or a field, and directions in which it slides are pinned. That can leave one cell's modulus a fifth too high. The moduli are Voigt's averages, an upper bound. Neighbours are counted within 1.32 times the cation's usual distance to its three nearest anions, and their means are over the cations. The mean bond length averages each kind of bond's median. The formation energy is from the elements' crystals and molecules, whose runs had their own cutoff and k-meshes, with no correction. The electrons' responses are plain r²SCAN's. ε∞ is from our DFT code, by perturbation theory on a 3×3×3 mesh, with the cells as VASP had relaxed them. The ions' part of κ is VASP's, with Born charges from a finite field at one k-point. The spectrum is VASP's, of independent electrons on a 3×3×3 mesh, with the empty bands raised by HSE06's shift. Tauc's line is fitted where α is 30,000 to 200,000 per cm, and no gap is given where it ends well below the cells' lowest transitions. The index is at 633 nm, from our DFT code's ε∞, with that spectrum's dispersion.", "check_against_measurements": {"summary": "Against measurements on dense films and bulk glasses of oxides and oxynitrides, this method's mean error, and its root-mean-square error in a change, were: density 1% low and 5% (45 cases); Young's modulus 18% low and 21% (29 cases); index 1% high and 3% (34 cases); dielectric constant κ 3% low and 37% (76 cases); Tauc gap 13% low and 23% (31 cases, and 1 with no value). Over amorphous materials of all sorts, they were 1% high and 2% for 50 bond lengths, and 1% high and 13% for 53 coordination numbers. No formation energy or thermal conductivity was compared. Those cases had ε∞ from VASP's finite field at one k-point, so the index and κ with our DFT code's ε∞ haven't been compared with measurements.", "properties": {"density": {"bar": "met", "least_change_taken_as_resolved": "12%"}, "Young's modulus": {"bar": "missed, with an error in a change of 21% (23% among films), against a bar of 11% and 64% for predicting no change", "least_change_taken_as_resolved": "26%"}, "refractive index": {"bar": "missed, with an error in a change of 4.1% among films, against a bar of 3.5% and 19% for predicting no change", "least_change_taken_as_resolved": "7%"}, "dielectric constant κ": {"bar": "missed, with an error in a change of 37% (45% among films), against a bar of 15% and 90% for predicting no change", "least_change_taken_as_resolved": "57%"}, "mean bond length": {"bar": "missed, with an error in a change of 2.7% among films, against a bar of 2% and 22% for predicting no change", "least_change_taken_as_resolved": "4%"}, "mean coordination number": {"bar": "missed, with an error in a change of 13% (15% among films), against a bar of 10% and 69% for predicting no change", "least_change_taken_as_resolved": "17%"}}}, "atoms_in_the_cell": {"Ga": 9, "In": 9, "O": 60, "Sn": 11, "Zn": 11}, "density_g_per_cm3": 5.964, "youngs_modulus_gpa": 108.265, "mean_coordination": 4.95, "mean_bond_length_angstrom": 2.022, "formation_energy_ev_per_atom": -1.766, "static_dielectric_constant": 12.104, "refractive_index": 2.071, "bulk_modulus_gpa": 105.639, "shear_modulus_gpa": 40.726, "electronic_dielectric_constant": 4.073, "hse06_gap_between_levels_at_gamma_ev": 2.392, "failures": [], "structure_from_the_learned_potential": {"cubic_cell_side_angstrom": 10.914, "positions_angstrom": {"Ga": [[1.772, 7.91, 8.158], [7.245, 5.067, 5.756], [1.997, 3.537, 3.04], [6.599, 3.085, 9.171], [9.13, 5.027, 8.851], [3.694, 7.183, 10.832], [9.598, 8.171, 9.494], [4.521, 4.121, 0.568], [1.937, 6.767, 2.707]], "In": [[4.85, 3.105, 6.169], [9.956, 4.587, 4.155], [5.769, 10.49, 4.445], [3.491, 4.799, 8.684], [4.497, 1.853, 2.894], [6.706, 4.431, 2.833], [1.082, 4.454, 0.015], [7.649, 9.729, 7.143], [6.563, 9.324, 9.99]], "O": [[10.852, 0.537, 10.421], [0.201, 0.364, 3.284], [5.923, 10.363, 8.335], [4.122, 10.43, 5.599], [3.109, 4.196, 6.605], [2.363, 8.209, 9.998], [7.314, 4.809, 9.294], [4.856, 3.441, 9.756], [7.962, 7.166, 1.688], [0.979, 2.897, 1.4], [9.556, 3.442, 7.965], [5.635, 5.366, 1.3], [5.517, 3.159, 4.229], [5.711, 5.061, 6.804], [6.366, 7.978, 6.81], [3.201, 7.608, 1.693], [0.597, 5.787, 1.787], [3.574, 7.209, 5.228], [6.958, 0.848, 3.12], [10.279, 7.881, 0.224], [9.557, 6.645, 4.454], [4.017, 1.699, 7.414], [7.436, 0.188, 5.559], [9.406, 8.818, 6.549], [9.134, 9.369, 3.634], [8.262, 5.921, 7.033], [8.521, 9.686, 9.268], [1.669, 3.591, 9.095], [8.285, 3.669, 5.199], [3.052, 5.321, 10.856], [0.448, 3.15, 4.001], [3.066, 8.966, 7.435], [10.115, 6.659, 8.485], [5.985, 2.748, 1.475], [2.705, 2.023, 4.048], [1.023, 10.356, 5.573], [9.959, 4.893, 10.561], [1.02, 7.643, 6.236], [6.729, 2.538, 7.389], [7.675, 1.849, 10.124], [4.747, 6.449, 9.234], [9.158, 1.221, 1.838], [0.988, 1.916, 6.881], [6.202, 8.6, 3.708], [0.223, 5.11, 6.065], [9.746, 1.458, 5.159], [1.636, 8.425, 3.555], [1.775, 10.584, 1.128], [2.099, 6.145, 7.951], [7.497, 7.388, 9.633], [3.484, 3.379, 1.89], [9.202, 0.571, 7.601], [2.198, 5.299, 3.831], [2.772, 0.227, 9.18], [8.812, 4.631, 2.376], [4.382, 10.641, 2.697], [6.724, 5.996, 4.278], [0.338, 9.178, 8.676], [6.682, 10.393, 0.796], [5.281, 8.186, 0.288]], "Sn": [[1.46, 10.014, 10.166], [10.029, 6.921, 6.416], [0.976, 1.399, 4.96], [7.284, 1.303, 1.112], [2.223, 5.876, 5.865], [8.569, 2.202, 6.639], [4.089, 10.629, 7.613], [8.81, 0.381, 3.789], [6.441, 6.448, 8.155], [0.261, 1.072, 1.427], [9.623, 6.222, 1.176]], "Zn": [[0.05, 9.272, 4.093], [5.44, 7.334, 5.11], [9.157, 0.672, 9.505], [5.602, 9.141, 1.938], [10.688, 10.266, 7.044], [6.642, 6.649, 0.366], [8.024, 7.677, 3.588], [2.299, 1.918, 8.343], [0.524, 3.725, 7.419], [2.803, 9.492, 2.363], [2.626, 8.967, 5.456]]}}, "structure_relaxed_by_dft": {"cubic_cell_side_angstrom": 10.896, "positions_angstrom": {"Ga": [[1.756, 7.892, 8.148], [7.216, 5.038, 5.738], [2.0, 3.533, 3.039], [6.584, 3.071, 9.141], [9.114, 5.017, 8.835], [3.696, 7.164, 10.815], [9.583, 8.162, 9.479], [4.514, 4.111, 0.56], [1.95, 6.759, 2.711]], "In": [[4.822, 3.084, 6.143], [9.942, 4.578, 4.137], [5.757, 10.479, 4.447], [3.487, 4.777, 8.655], [4.494, 1.846, 2.88], [6.695, 4.43, 2.818], [1.079, 4.451, 0.013], [7.639, 9.718, 7.131], [6.562, 9.317, 9.977]], "O": [[10.834, 0.531, 10.411], [0.219, 0.348, 3.281], [5.914, 10.352, 8.321], [4.114, 10.424, 5.599], [3.091, 4.18, 6.575], [2.348, 8.182, 9.994], [7.293, 4.803, 9.283], [4.839, 3.423, 9.726], [7.949, 7.168, 1.68], [0.979, 2.891, 1.392], [9.53, 3.431, 7.944], [5.617, 5.373, 1.299], [5.509, 3.163, 4.209], [5.684, 5.046, 6.801], [6.36, 7.968, 6.791], [3.224, 7.6, 1.704], [0.597, 5.778, 1.8], [3.563, 7.196, 5.223], [6.937, 0.866, 3.119], [10.281, 7.883, 0.232], [9.548, 6.645, 4.427], [4.002, 1.704, 7.421], [7.427, 0.202, 5.553], [9.391, 8.806, 6.539], [9.107, 9.355, 3.631], [8.244, 5.906, 7.007], [8.508, 9.681, 9.256], [1.656, 3.582, 9.081], [8.271, 3.651, 5.17], [3.043, 5.31, 10.835], [0.446, 3.136, 3.991], [3.064, 8.95, 7.433], [10.105, 6.647, 8.462], [5.975, 2.755, 1.456], [2.725, 2.024, 4.067], [1.033, 10.335, 5.574], [9.94, 4.901, 10.547], [1.011, 7.631, 6.222], [6.712, 2.533, 7.354], [7.665, 1.85, 10.107], [4.739, 6.433, 9.215], [9.15, 1.228, 1.844], [0.978, 1.901, 6.876], [6.187, 8.594, 3.708], [0.212, 5.097, 6.042], [9.738, 1.456, 5.14], [1.624, 8.41, 3.553], [1.791, 10.58, 1.133], [2.098, 6.124, 7.936], [7.508, 7.376, 9.606], [3.476, 3.364, 1.88], [9.187, 0.567, 7.586], [2.211, 5.282, 3.829], [2.767, 0.215, 9.189], [8.789, 4.621, 2.362], [4.378, 10.622, 2.704], [6.709, 5.99, 4.263], [0.331, 9.165, 8.668], [6.677, 10.383, 0.802], [5.28, 8.181, 0.273]], "Sn": [[1.453, 9.984, 10.169], [10.002, 6.91, 6.395], [0.987, 1.392, 4.952], [7.279, 1.31, 1.113], [2.209, 5.864, 5.853], [8.553, 2.189, 6.615], [4.076, 10.616, 7.614], [8.787, 0.381, 3.786], [6.43, 6.442, 8.136], [0.266, 1.068, 1.432], [9.614, 6.224, 1.183]], "Zn": [[0.041, 9.244, 4.117], [5.424, 7.317, 5.09], [9.149, 0.683, 9.489], [5.594, 9.116, 1.931], [10.685, 10.261, 7.047], [6.64, 6.63, 0.349], [7.997, 7.665, 3.586], [2.274, 1.899, 8.357], [0.522, 3.715, 7.405], [2.8, 9.479, 2.375], [2.625, 8.958, 5.452]]}}, "run_times": ["r²SCAN response to a field in our DFT code, 4 runs (100 to 102 atoms): 28 to 35 s each on one H100."]}